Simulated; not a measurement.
{"formula": "Pd6Cu5Au", "space_group": "Cmmm", "property": "electric field gradients and quadrupole couplings", "method": {"name": "r²SCAN", "program": "dft", "known_error": "These runs use's own PAW data, which differ from the ground state's."}, "notes": ["The gradients are for atoms at rest. Vzz is the tensor's principal value of largest size. A coupling is the size of eQVzz/h, for the isotope's tabulated quadrupole moment Q (Stone, IAEA, INDC(NDS)-0833, 2021). A site's number counts its element's sites in the structure's order.", "Spin–orbit coupling is left out, which can move the gradients at and beside Au. In our tests it moved some heavy elements' by next to nothing, and Bi's in Bi₂Se₃ by over half."], "caution": "Some of these results are doubtful; see the notes after them.", "structure": {"cell": {"a": 4.226, "b": 12.698, "c": 6.179}, "sites": [["Pd", "4k", 0, 0, 0.2322], ["Pd", "8n", 0, 0.3282, 0.2443], ["Cu", "2b", 0.5, 0, 0], ["Cu", "4i", 0, 0.1668, 0], ["Cu", "4j", 0, 0.1636, 0.5], ["Au", "2c", 0.5, 0, 0.5]], "relaxed_in": "r²SCAN", "starting_structure": "a calculated one from the Alexandria database"}, "values": {"sites": {"Pd1": {"Vzz_1e21_V_per_m2": null}, "Pd2": {"Vzz_1e21_V_per_m2": null}, "Cu1": {"Vzz_1e21_V_per_m2": 0.41, "asymmetry": 1.0, "isotope": "63Cu", "quadrupole_coupling_size_MHz": 2.17, "highest_NQR_line_MHz": 1.25}, "Cu2": {"Vzz_1e21_V_per_m2": null}, "Cu3": {"Vzz_1e21_V_per_m2": -0.14, "asymmetry": 0.65, "isotope": "63Cu", "quadrupole_coupling_size_MHz": 0.756, "highest_NQR_line_MHz": 0.404}, "Au": {"Vzz_1e21_V_per_m2": -0.72, "asymmetry": 0.15, "Vzz_axis": "along b", "isotope": "197Au", "quadrupole_coupling_size_MHz": 9.51, "highest_NQR_line_MHz": 4.77}}}, "ground_state": {"method": "r²SCAN", "program": "dft", "energy_above_hull_meV_per_atom": 23, "magnetic_order": "none"}, "notes_on_the_results": {"notes": ["In 10²¹ V/m², Vzz comes out as −0.68 (asymmetry 0.91) at Pd1, +0.82 (asymmetry 1.00) at Pd2 and −0.12 (asymmetry 0.24) at Cu2. That isn't given as a value, since it changes much with the k-points.", "At Au, a coarser mesh of k-points changes the gradient by 15%.", "By Löwdin's projections in the DFT code, Au's d orbitals hold 9.71 electrons, and dxy + dx²−y² − (dxz + dyz)/2 − dz² is 0.00, with z along the axis of Vzz. These counts move charge from anions to cations, so they compare only between sites with like neighbours, and to about 0.03 electron. A positive imbalance makes Vzz more positive, but uneven p orbitals, which aren't counted, often outweigh it.", "The gradient at Au is less sure than the known error says. Those of linear gold(I) were 11 to 38% too small, and those of square-planar gold(III) up to 1.9 mm/s off, most of all where the measured one is near zero.", "At Cu1 and Cu3, a coarser mesh of k-points may change the gradient by up to a quarter, or by 0.04 × 10²¹ V/m² where it is small.", "Where the asymmetry is near 1, Vzz's sign and axis say little."]}, "run_times": {"this_property": ["r²SCAN single point with electric field gradients (12 atoms, 1,050 k-points): 61 s on 4 vCPUs (Intel Xeon).", "r²SCAN single point with electric field gradients on a coarser k-mesh as a check (12 atoms, 540 k-points): 59 s on 4 vCPUs (Intel Xeon).", "r²SCAN single point (12 atoms, 540 k-points): 1.9 min on 4 vCPUs (Intel Xeon).", "Together these used 16 vCPU-minutes."]}}